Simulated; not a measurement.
{"formula": "Pr3Ni", "space_group": "Pnma", "property": "electric field gradients and quadrupole couplings", "method": {"name": "r²SCAN", "program": "our DFT code", "known_error": "In our tests on 74 crystals, none a known magnet or with a U, 83 quadrupole couplings lay typically 10% from the measured ones, but small ones can be far off, and in four salts with nearly degenerate d orbitals Fe's Mössbauer splittings were mostly 1.6 to 3 times too large."}, "notes": ["The gradients are for atoms at rest. Vzz is the tensor's principal value of largest size. A coupling is the size of eQVzz/h, for the isotope's tabulated quadrupole moment Q (Stone, IAEA, INDC(NDS)-0833, 2021). A site's number counts its element's sites in the structure's order.", "The gradient at Ni is less sure than the known error says. In our repeats of gradients over 0.3 × 10²¹ V/m² that passed our other checks, our DFT code's and VASP's sizes differed by over a quarter at 17 of 48 sites of Ni and 12 of 44 of Ir, against 4% of all others.", "The gradients are those of the magnetic state, whose order, uneven filling of the orbitals or slight distortion can give a site a gradient or an asymmetry that the structure's symmetry forbids. Where it makes a site's atoms differ, the largest is given. An NQR line leaves out the hyperfine field of that order, which would split it.", "In our tests on five metals of lanthanides with 4f in the core, each relaxed in both codes, our DFT code's and VASP's gradients at atoms other than the lanthanide and Pt differed by up to a quarter, and small ones and their asymmetries by more.", "Any hyperfine field from the 4f moments of Pr is left out.", "The remaining notes are on the crystal's structure and ground state.", "Pr is calculated as trivalent, with its 4f electrons held in the core, so their moment and levels are left out. Its PAW file is pslibrary's, regenerated with an added f projector that was set by agreement with VASP."], "caution": "The crystal's structure or ground state is in some doubt; see the notes after the results.", "structure": {"cell": {"a": 7.067, "b": 10.141, "c": 6.609}, "sites": [["Pr", "4c", 0.0351, 0.25, 0.1454], ["Pr", "8d", 0.1714, 0.0683, 0.6778], ["Ni", "4c", 0.3856, 0.25, 0.935]], "relaxed_in": "r²SCAN", "starting_structure": "a calculated one from the Materials Project"}, "values": {"sites": {"Pr1": {"Vzz_1e21_V_per_m2": null}, "Pr2": {"Vzz_1e21_V_per_m2": null}, "Ni": {"Vzz_1e21_V_per_m2": 4.99, "asymmetry": 0.18, "Vzz_axis": "along a", "isotope": "61Ni", "quadrupole_coupling_size_MHz": 19.6, "highest_NQR_line_MHz": 9.84}}}, "ground_state": {"method": "r²SCAN", "program": "our DFT code", "energy_above_hull_meV_per_atom": 0, "magnetic_order_without_4f_moments": "ferromagnetic", "kind_of_order_is_decided_in_this_method": false}, "notes_on_the_results": {"notes": ["In 10²¹ V/m², Vzz comes out as −8.08 (asymmetry 0.25) at Pr1 and −5.03 (asymmetry 0.76) at Pr2. That isn't given as a value, since the 4f electrons are frozen as a round shell, which leaves out their own gradient.", "By Löwdin's projections, Ni's d orbitals hold 8.87 electrons, and dxy + dx²−y² − (dxz + dyz)/2 − dz² is +0.01, with z along the axis of Vzz. These counts move charge from anions to cations, so they compare only between sites with like neighbours, and to about 0.03 electron. A positive imbalance makes Vzz more positive, but uneven p orbitals, which aren't counted, often outweigh it.", "The remaining notes are on the crystal's structure and ground state.", "The magnetic order is undecided, since a rougher run with opposed spins, which are slight within the atomic spheres, ended near or below parallel spins and wasn't followed up. DFT often gives a metal weak moments, outside its 4f shells, that the real one lacks, so this one's may not be real."]}, "run_times": {"this_property": ["Our DFT code, r²SCAN single point with electric field gradients, 2 runs (16 atoms, spin-polarised): 80 s (200 k-points) and 3.8 min (420 k-points) on 16 vCPUs (AMD EPYC).", "Our DFT code, r²SCAN single point (16 atoms, 200 k-points, spin-polarised): 1.8 min on 16 vCPUs (AMD EPYC).", "Together these used 1.8 vCPU-hours."]}}